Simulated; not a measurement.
{"formula": "K4Nb6O17", "space_group": "Pnma", "property": "relaxed structure and ground state", "method": {"name": "LAK", "program": "VASP 6.6.1", "in_general": "The crystal is relaxed with density functional theory in VASP, a plane-wave PAW code, using LAK, a meta-GGA functional, with spin. DFT starts from a learned potential's guess (PET-MAD or PET-OMat) where that lies near the starting structure, and from the starting structure too where the guess goes far. A few collinear magnetic orders are tried wherever a moment survives, and the relaxation keeps the starting symmetry unless such an order lowers it. All this is at 0 K, for perfectly ordered crystals, without zero-point energy, spin–orbit coupling, a Hubbard U or long-range dispersion forces. VASP gives the energies, forces and stresses, and our own optimiser moves the atoms and the cell, with the stress corrected for the finite cutoff."}, "structure": {"cell": {"a": 32.989, "b": 7.835, "c": 6.558}, "sites": [["K", "4c", 0.0202, 0.25, 0.2197], ["K", "4c", 0.0845, 0.25, 0.6685], ["K", "4c", 0.2172, 0.25, 0.3501], ["K", "4c", 0.2806, 0.25, 0.8479], ["Nb", "4c", 0.4064, 0.25, 0.3592], ["Nb", "4c", 0.453, 0.25, 0.8184], ["Nb", "8d", 0.1259, 0.0067, 0.2393], ["Nb", "8d", 0.1758, 0.0017, 0.7955], ["O", "4c", 0.0052, 0.25, 0.6238], ["O", "4c", 0.1193, 0.25, 0.211], ["O", "4c", 0.1699, 0.25, 0.7735], ["O", "4c", 0.3424, 0.25, 0.2801], ["O", "4c", 0.3804, 0.25, 0.6983], ["O", "4c", 0.4314, 0.25, 0.1111], ["O", "4c", 0.4559, 0.25, 0.5162], ["O", "8d", 0.0676, 0.5124, 0.3115], ["O", "8d", 0.1083, 0.5137, 0.9105], ["O", "8d", 0.1497, 0.0053, 0.493], ["O", "8d", 0.1799, 0.5015, 0.0903], ["O", "8d", 0.2266, 0.5249, 0.7114]], "relaxed_in": "LAK", "starting_structure": "a measured one from the Crystallography Open Database", "before_relaxation": {"space_group": "Pna2_1", "cell": {"a": 33.21, "b": 6.46, "c": 7.83}, "sites": [["K", "4a", 0.0214, 0.2052, 0], ["K", "4a", 0.0819, 0.6661, 0.0043], ["K", "4a", 0.2177, 0.3547, 0.0033], ["K", "4a", 0.2209, 0.3489, 0.5058], ["Nb", "4a", 0.0499, 0.3198, 0.4928], ["Nb", "4a", 0.0954, 0.8631, 0.4925], ["Nb", "4a", 0.1252, 0.2442, 0.7553], ["Nb", "4a", 0.1272, 0.2325, 0.2395], ["Nb", "4a", 0.1741, 0.7941, 0.2464], ["Nb", "4a", 0.1741, 0.7983, 0.7542], ["O", "4a", 0.004, 0.6252, 0.9784], ["O", "4a", 0.0426, 0.017, 0.5188], ["O", "4a", 0.0683, 0.29, 0.24], ["O", "4a", 0.068, 0.3289, 0.7314], ["O", "4a", 0.0737, 0.6126, 0.4762], ["O", "4a", 0.1026, 0.9271, 0.2657], ["O", "4a", 0.1099, 0.9082, 0.7353], ["O", "4a", 0.1169, 0.2186, 0.9975], ["O", "4a", 0.1209, 0.1888, 0.4943], ["O", "4a", 0.1445, 0.5024, 0.7411], ["O", "4a", 0.1536, 0.4838, 0.2353], ["O", "4a", 0.1561, 0.777, 0.5152], ["O", "4a", 0.1676, 0.7673, 0.0042], ["O", "4a", 0.1783, 0.0952, 0.7489], ["O", "4a", 0.1902, 0.0843, 0.2451], ["O", "4a", 0.2219, 0.7217, 0.7111], ["O", "4a", 0.2279, 0.7214, 0.268]]}}, "values": {"volume_Å3_per_atom": 15.69, "density_g_per_cm3": 3.86, "formation_energy_eV_per_atom": -2.871, "band_gap_eV": 3.36, "least_direct_gap_eV": 3.36, "magnetic_order": "none"}, "measured": ["The calculation began from the structure of COD 1001842 (Gasperin and Bihan, Journal of Solid State Chemistry, 1982, doi:10.1016/0022-4596(82)90251-1)."], "notes_on_the_results": {"notes": ["Relaxed K₄Nb₆O₁₇: space group Pnma, 108 atoms in the primitive cell, 15.69 Å³ per atom, 3.86 g/cm³", "The crystal began in space group Pna2_1 with 108 atoms in the primitive cell, and ended within 0.03 Å of this higher symmetry.", "Neighbours: K1 has 5 O (4 at 2.63 to 2.70 and 1 at 3.13 Å) [1 more O at 3.27 Å]. K2 has 9 O at 2.63 to 3.21 Å [1 more O at 3.74 Å]. K3 has 9 O at 2.72 to 3.22 Å [1 more O at 3.36 Å]. K4 has 8 O at 2.89 to 3.19 Å [2 more O at 3.44 to 3.49 Å]. Nb1 has 6 O (4 at 1.82 to 1.94 and 2 at 2.18 to 2.38 Å) [NbO₆ octahedron, uneven bonds, angles 75 to 106°]. Nb2 has 6 O (1 at 1.76, 4 at 1.98 to 2.05 and 1 at 2.52 Å) [NbO₆ octahedron, uneven bonds, angles 71 to 110°]. Nb3 has 6 O at 1.84 to 2.24 Å [NbO₆ octahedron, uneven bonds, angles 76 to 101°]. Nb4 has 6 O at 1.78 to 2.35 Å [NbO₆ octahedron, uneven bonds, angles 72 to 104°]. O1 has 1 Nb at 1.76 Å and 2 K at 2.63 and 2.70 Å. O2 has 2 Nb at 1.93 Å (163° apart) and 3 K (1 at 3.21, 1 at 3.27 and 1 at 3.36 Å). O3 has 2 Nb at 1.96 Å (166° apart) and 2 K at 2.90 and 3.18 Å. O4 has 3 Nb (2 at 2.06 and 1 at 2.18 Å). O5 has 4 Nb (2 at 2.04, 1 at 2.38 and 1 at 2.52 Å, the nearest two 161° apart). O6 has 2 Nb at 1.82 and 2.05 Å (173° apart) and 1 K at 3.13 Å. O7 has 2 Nb at 1.93 and 1.98 Å (119° apart) and 1 K at 2.63 Å. O8 has 2 Nb at 1.98 and 1.99 Å (114° apart) and 2 K at 2.65 and 3.16 Å. O9 has 3 Nb (1 at 1.94, 1 at 2.24 and 1 at 2.35 Å) and 1 K at 2.72 Å. O10 has 2 Nb at 1.84 and 2.16 Å (178° apart) and 3 K (1 at 3.08, 1 at 3.10 and 1 at 3.19 Å). O11 has 2 Nb at 1.94 and 2.03 Å (115° apart) and 2 K at 2.88 and 2.89 Å. O12 has 1 Nb at 1.78 Å and 4 K at 2.72 to 3.22 Å. The shortest Nb–Nb distance is 3.33 Å, K–K 3.63 Å and K–Nb 3.64 Å.", "DFT ends in this structure both from the starting structure and from a learned potential's guess.", "Formation energy: −2.871 eV per atom, from bcc K (space group Im-3m), bcc Nb (space group Im-3m) and O₂ molecules.", "Magnetism: no moments survive from a start with parallel spins.", "Band gap (LAK): 3.36 eV, direct, at Γ."]}, "run_times": {"this_calculation": ["The learned potential PET-MAD, first guess at the structure, which DFT may not use (108 atoms): 39 s on 4 vCPUs (AMD EPYC).", "VASP, LAK single point, 2 runs (108 atoms, 9 k-points, spin-polarised, light settings): 2.1 to 2.2 h each on 16 vCPUs (Intel Xeon).", "The learned potential PET-OMat, finite-difference Hessian to precondition DFT's relaxation, 3 runs (108 atoms): 38 to 53 s each on 4 vCPUs, summing to 2.3 min.", "VASP, LAK relaxation, 3 runs (108 atoms): from 4.2 h (18 k-points, 3 steps) to 5.7 h (6 k-points, 15 steps) on 32 vCPUs, summing to 15 h.", "VASP, LAK single point with band energies (108 atoms, 12 k-points, bands at 52 k-points): 6.4 h on 32 vCPUs (AMD EPYC).", "Together these used 762 vCPU-hours."]}}